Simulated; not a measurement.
{"formula": "W5MoCr4", "space_group": "P4/mmm", "property": "relaxed structure and formation energy", "method": {"name": "r²SCAN", "program": "dft", "known_error": "On magnetic metals in our tests, it missed measured formation enthalpies by 0.08 eV per atom and volumes by 2% on average. Its competing phases and elements may have used any of our builds. Put on one zero, their energies agreed within 0.13 meV per atom in nine of ten, but about one magnetic run in fifty ended in another state."}, "notes": ["A learned potential took the relaxation's first steps, and DFT finished it. No distortion of lower symmetry was looked for, except any that an order of spins or orbitals brings, so the crystal may be unstable against one.", "The values with spin–orbit coupling rest on a further run, with no atom moved and the spins started along c. All the others leave it out.", "The hull is built from a list of measured and predicted phases of these elements, in the same method. Most of those were relaxed by a learned potential and then loosely by DFT, which in a few left the potential's cell as it was.", "In our tests the cohesive energies of 22 transition metals missed by 0.4 eV per atom on average, and a compound carries its elements' errors in proportion.", "The states at the Fermi level are averaged over about 0.1 eV.", "A label such as W1 counts that element's sites, in the structure's order.", "The formation energy is relative to bcc W, bcc Mo and antiferromagnetic bcc Cr.", "Our list of phases has no other structure of this formula, so none was compared.", "r²SCAN puts the magnetic metals Cr, Fe and Co too low in energy beside many of their compounds, so one that has been made can seem unstable, most of all where that element is among its competing phases. In our tests, the formation energies of CoSb, Co₂P, Zr₂Co, HfCo₂, FeGe, FeSi and Cr₃Si lay about 0.1 to 0.2 eV per atom above measured ones, but those of Pt's alloys with Cr or Fe (CrPt₃, FePt, FePt₃ and Fe₃Pt) lay about as far below."], "caution": "Some of these results are doubtful; see the notes after them.", "structure": {"cell": {"a": 3.043, "c": 15.219}, "sites": [["W", "1a", 0, 0, 0], ["W", "2g", 0, 0, 0.1964], ["W", "2g", 0, 0, 0.3933], ["Mo", "1d", 0.5, 0.5, 0.5], ["Cr", "2h", 0.5, 0.5, 0.0983], ["Cr", "2h", 0.5, 0.5, 0.2952]], "relaxed_in": "r²SCAN", "before_relaxation": {"source": "a calculated one from the Alexandria database", "space_group": "P4/mmm", "cell": {"a": 3.062, "c": 15.31}, "sites": [["W", "1a", 0, 0, 0], ["W", "2g", 0, 0, 0.1963], ["W", "2g", 0, 0, 0.3932], ["Mo", "1d", 0.5, 0.5, 0.5], ["Cr", "2h", 0.5, 0.5, 0.0983], ["Cr", "2h", 0.5, 0.5, 0.295]]}}, "values": {"formation_energy_eV_per_atom": 0.136, "energy_above_hull_meV_per_atom": 138, "cohesive_energy_eV_per_atom": 5.81, "band_gap_eV": 0.0, "states_at_fermi_level_per_eV_per_atom": 0.48, "unenhanced_sommerfeld_coefficient_mJ_per_K2_per_mol_of_atoms": 1.12, "density_g_per_cm3": 14.41, "volume_Å3_per_atom": 14.1, "magnetic_order": "ferromagnetic", "kind_of_order_is_decided_in_this_method": false, "net_moment_μB_per_formula_unit": 0.33, "formation_energy_with_spin_orbit_eV_per_atom": 0.144, "band_gap_with_spin_orbit_eV": 0.0, "states_at_fermi_level_with_spin_orbit_per_eV_per_atom": 0.47, "dimensions_of_bonding": 3, "is_polar": false, "nearest_neighbours_Å": {"W–Cr": 2.62, "W–Mo": 2.7}, "neighbours": {"W1": "8 Cr at 2.62 Å and 6 W (2 at 2.99 and 4 at 3.04 Å)", "W2": "8 Cr at 2.62 Å and 6 W (1 at 2.99, 1 at 3.00 and 4 at 3.04 Å)", "W3": "4 Cr at 2.62 Å, 4 Mo at 2.70 Å and 6 W (1 at 3.00, 4 at 3.04 and 1 at 3.25 Å)", "Mo": "8 W at 2.70 Å, 4 Mo at 3.04 Å and 2 Cr at 3.12 Å", "Cr1": "8 W at 2.62 Å and 6 Cr (1 at 2.99, 1 at 3.00 and 4 at 3.04 Å)", "Cr2": "8 W at 2.62 Å, 5 Cr (1 at 3.00 and 4 at 3.04 Å) and 1 Mo at 3.12 Å"}, "lowest_mixture_of_other_formulas": [{"formula": "W7Mo", "space_group": "R-3m", "share_of_atoms": 0.533, "formation_energy_eV_per_atom": -0.003, "structure_is_from": "Alexandria"}, {"formula": "Cr", "share_of_atoms": 0.4}, {"formula": "WMo", "space_group": "Pm-3m", "share_of_atoms": 0.067, "formation_energy_eV_per_atom": -0.008, "structure_is_from": "OQMD"}], "energy_above_that_mixture_meV_per_atom": 138}, "notes_on_the_results": {"notes": ["The magnetic order is undecided, since the lowest states are too close to rank with confidence. DFT often gives a metal weak moments that the real one lacks, so this one's may not be real.", "Spin–orbit coupling takes its largest spin moment from 0.25 to 0.09 μB."]}, "run_times": {"relaxation_and_ground_state": ["The learned potential PET-OMat, first guess at the structure, which DFT may not use (10 atoms): 11 s on 4 vCPUs (AMD EPYC).", "r²SCAN single point, 12 runs: from 9 s (10 atoms, 256 k-points, light settings) to 1.7 min (20 atoms, 128 k-points, spin-polarised, light settings) on 4 vCPUs (AMD EPYC), summing to 9.1 min.", "r²SCAN single point (10 atoms, 676 k-points, spin-polarised): 16 s on 16 vCPUs (AMD EPYC).", "r²SCAN relaxation, 6 runs (10 atoms): from 10 s (676 k-points, 4 steps) to 29 s (288 k-points, spin-polarised, 7 steps) on 16 vCPUs (AMD EPYC), summing to 2.3 min.", "r²SCAN single point, 4 runs (10 atoms, 256 k-points, spin-polarised, light settings): 50 s to 4.4 min each on 4 vCPUs (AMD EPYC), summing to 11 min.", "r²SCAN single point, 2 runs (20 atoms, 128 k-points, spin-polarised, light settings): 24 to 36 s each on 16 vCPUs (AMD EPYC).", "r²SCAN single point with band energies (10 atoms, 676 k-points, bands at 162 k-points, spin-polarised): 18 s on 16 vCPUs (AMD EPYC).", "r²SCAN single point with density of states (10 atoms, 162 k-points, 1,296-point k-mesh for the density of states, spin-polarised): 17 s on 16 vCPUs (AMD EPYC).", "r²SCAN+SOC single point with density of states (10 atoms, 162 k-points, 1,296-point k-mesh for the density of states): 35 s on 16 vCPUs (AMD EPYC).", "Together these used 2.6 vCPU-hours."]}}